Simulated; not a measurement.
{"material": "amorphous Ga₀.₈In₀.₂O₁.₂₉N₀.₁₄ on 4H-SiC", "family": "amorphous insulators on GaN and silicon carbide", "design": {"channel": "4H-SiC", "host": "Ga", "guest": "In", "share": 0.2, "nitrogen": 0.1}, "what": "one cell of amorphous Ga₀.₈In₀.₂O₁.₂₉N₀.₁₄", "formula": "Ga41In10N7O66", "method": "Quenched from the melt with the learned potential PET-MAD, which also gave the vibrations, and relaxed with its cell in r²SCAN (our DFT code). The gap with vibrations is from one snapshot, so its difference from the gap at rest is noisy. A gap is at Γ. It passes over one filled level for every 20 anions, and up to as many empty ones that are spread over fewer than ten atoms. The optical permittivity is from r²SCAN in VASP.", "check_against_measurements": {"summary": "Barriers for holes were compared with 18 photoemission values from three groups, mostly of simple oxides on GaN. A change of insulator within one group's values was 0.63 eV off, against 1.03 eV for predicting no change, but among the metal oxides alone it was hardly better than predicting no change. Barriers for electrons failed the same check (1.6 eV off, no better than no change), and oxynitrides, the interface's own dipole and the other properties are unchecked.", "properties": {"barrier for holes": {"bar": "missed, with an error in a change of 0.63 eV, where 0.5 was allowed and predicting no change gives 1.03", "least_change_taken_as_resolved": "0.65 eV"}}, "failed": {"barrier for electrons": "an error in a change of 1.63 eV, against a bar of 0.50 and 1.60 for predicting no change"}}, "known_limit": "Against 12 measured cases on GaN and SiC, ten of this method's conduction edges were within about 0.8 eV, as often high as low. MgO's was about 3 eV too low, and that of an oxide of Al and Ti 1.5 eV too high. So a change in the barrier for electrons between insulators was no better than predicting none.", "caveats": ["By our own rule, a cell is partly crystallised if its cations' strongest Bragg peak is over half a perfect crystal's. Glassy ones have 0.15 to 0.4 of it, and some lie between.", "The hybrid's gaps of these glasses can miss those of real films by about 2 eV either way. Silica's is 9.9 eV against a measured 8.9 (Afanas'ev and Stesmans, 2000), and MgO's barriers on GaN are 2.3 eV for holes and 0.1 for electrons, against a measured 1.2 and 2.8 (Supardan and colleagues, 2019)."], "quench_ps": 14.1, "partly_crystallised": false, "density_g_cm3": 5.452, "optical_permittivity_zz": 4.004, "gap_ev": {"r2scan": 1.968, "hse06": 3.015, "dielectric_dependent_pbe0": 3.741, "dielectric_dependent_pbe0_with_vibrations": 3.542}, "cations": {"Ga": {"anions_around": 4.293, "median_bond_angstrom": 1.882}, "In": {"anions_around": 5.5, "median_bond_angstrom": 2.152}}, "largest_force_left_ev_angstrom": 0.03, "structure_from_learned_potential": {"lattice_angstrom": [[11.651, 0.0, 0.0], [0.0, 11.651, 0.0], [0.0, 0.0, 11.651]], "sites_fractional": [["O", 0.2046, 0.1994, 0.6602], ["O", 0.7223, 0.5122, 0.2818], ["In", 0.4105, 0.6142, 0.5336], ["O", 0.563, 0.3703, 0.3882], ["Ga", 0.579, 0.4329, 0.5423], ["O", 0.0534, 0.308, 0.8662], ["O", 0.2889, 0.1684, 0.8665], ["Ga", 0.0185, 0.305, 0.2435], ["Ga", 0.0598, 0.2446, 0.718], ["O", 0.8501, 0.9882, 0.5975], ["O", 0.2042, 0.2492, 0.4255], ["O", 0.2347, 0.7458, 0.3496], ["Ga", 0.6621, 0.5036, 0.1319], ["Ga", 0.3483, 0.5696, 0.9244], ["O", 0.4051, 0.5889, 0.3532], ["Ga", 0.2618, 0.091, 0.0014], ["O", 0.8139, 0.4157, 0.459], ["In", 0.9263, 0.8081, 0.2871], ["O", 0.2839, 0.6535, 0.802], ["Ga", 0.0775, 0.1688, 0.4742], ["O", 0.5832, 0.8437, 0.03], ["O", 0.2585, 0.0117, 0.3617], ["O", 0.2017, 0.9342, 0.7607], ["Ga", 0.9122, 0.8186, 0.8355], ["O", 0.8793, 0.3347, 0.1655], ["O", 0.0373, 0.421, 0.3436], ["Ga", 0.2827, 0.8147, 0.8186], ["O", 0.0178, 0.0935, 0.7562], ["N", 0.0739, 0.906, 0.1994], ["N", 0.585, 0.7514, 0.3041], ["O", 0.6045, 0.6505, 0.7935], ["Ga", 0.1102, 0.8797, 0.0406], ["Ga", 0.2017, 0.5555, 0.6865], ["O", 0.8156, 0.7012, 0.4002], ["O", 0.7629, 0.1906, 0.4594], ["O", 0.8855, 0.0844, 0.1029], ["Ga", 0.9184, 0.7301, 0.5562], ["Ga", 0.8896, 0.5668, 0.7578], ["O", 0.6904, 0.378, 0.0401], ["O", 0.2489, 0.6752, 0.582], ["Ga", 0.5481, 0.3566, 0.9732], ["O", 0.6522, 0.316, 0.6117], ["Ga", 0.5776, 0.2156, 0.7117], ["In", 0.5841, 0.1592, 0.3734], ["O", 0.1159, 0.0309, 0.9878], ["O", 0.8835, 0.976, 0.3375], ["Ga", 0.0637, 0.4195, 0.5022], ["O", 0.4333, 0.6869, 0.9935], ["Ga", 0.7644, 0.2275, 0.1062], ["O", 0.4244, 0.2443, 0.7033], ["Ga", 0.6684, 0.6352, 0.3872], ["O", 0.4739, 0.109, 0.2422], ["Ga", 0.5149, 0.9253, 0.6894], ["Ga", 0.8218, 0.2933, 0.578], ["O", 0.4258, 0.4411, 0.5795], ["O", 0.4471, 0.8529, 0.8191], ["O", 0.7963, 0.8417, 0.1465], ["N", 0.6087, 0.8322, 0.6012], ["O", 0.8537, 0.2446, 0.9569], ["Ga", 0.771, 0.0373, 0.7278], ["Ga", 0.8004, 0.0363, 0.4548], ["O", 0.3346, 0.3576, 0.2638], ["O", 0.6514, 0.997, 0.4106], ["O", 0.6531, 0.1145, 0.0524], ["O", 0.2031, 0.4493, 0.5623], ["Ga", 0.5478, 0.7437, 0.8965], ["In", 0.9071, 0.545, 0.3496], ["O", 0.0926, 0.0255, 0.5267], ["N", 0.8201, 0.6473, 0.6393], ["O", 0.0192, 0.7989, 0.4562], ["Ga", 0.4094, 0.7447, 0.3109], ["In", 0.2745, 0.3493, 0.0981], ["O", 0.622, 0.2809, 0.8503], ["Ga", 0.1093, 0.4621, 0.8831], ["Ga", 0.3971, 0.8478, 0.0463], ["Ga", 0.4977, 0.1198, 0.0897], ["N", 0.5965, 0.5937, 0.5279], ["O", 0.5085, 0.4824, 0.1441], ["O", 0.4235, 0.1552, 0.462], ["O", 0.6884, 0.2423, 0.2467], ["In", 0.3137, 0.1761, 0.3004], ["O", 0.3824, 0.0013, 0.635], ["O", 0.7125, 0.6387, 0.0759], ["Ga", 0.7258, 0.357, 0.3445], ["Ga", 0.6664, 0.6891, 0.6527], ["O", 0.9875, 0.8253, 0.6953], ["Ga", 0.9789, 0.0405, 0.2268], ["Ga", 0.3469, 0.3165, 0.8202], ["O", 0.2288, 0.4938, 0.9999], ["O", 0.0214, 0.1657, 0.3147], ["O", 0.4407, 0.2589, 0.033], ["In", 0.9608, 0.0926, 0.925], ["O", 0.9543, 0.6473, 0.2092], ["N", 0.8297, 0.9627, 0.8641], ["O", 0.4004, 0.0094, 0.0215], ["O", 0.2499, 0.83, 0.9786], ["O", 0.0254, 0.5832, 0.4947], ["O", 0.4267, 0.8589, 0.4349], ["O", 0.2516, 0.1715, 0.1335], ["O", 0.2386, 0.4249, 0.7838], ["Ga", 0.4554, 0.4516, 0.2881], ["Ga", 0.9611, 0.3514, 0.02], ["Ga", 0.7767, 0.3069, 0.8299], ["O", 0.997, 0.7994, 0.9724], ["Ga", 0.0156, 0.9731, 0.6473], ["O", 0.9733, 0.4992, 0.9726], ["O", 0.0565, 0.5553, 0.7594], ["O", 0.0922, 0.3227, 0.106], ["O", 0.4372, 0.4368, 0.8914], ["N", 0.9932, 0.2855, 0.5711], ["O", 0.8389, 0.4184, 0.7457], ["O", 0.3532, 0.8389, 0.1966], ["Ga", 0.5883, 0.8578, 0.4435], ["Ga", 0.6572, 0.7657, 0.1581], ["O", 0.8024, 0.1942, 0.7181], ["In", 0.7457, 0.9644, 0.0271], ["Ga", 0.2128, 0.8861, 0.2794], ["Ga", 0.3635, 0.0006, 0.478], ["Ga", 0.2688, 0.0731, 0.7309], ["Ga", 0.1419, 0.6955, 0.4639], ["In", 0.3174, 0.3006, 0.5557], ["In", 0.8994, 0.6538, 0.0402], ["O", 0.61, 0.0578, 0.7186], ["O", 0.8486, 0.6771, 0.8695]]}, "structure_after_r2scan": {"lattice_angstrom": [[11.711, 0.206, 0.066], [0.206, 11.459, -0.291], [0.066, -0.291, 11.726]], "sites_fractional": [["O", 0.205, 0.1972, 0.6603], ["O", 0.7262, 0.5028, 0.289], ["In", 0.4068, 0.6228, 0.5307], ["O", 0.5673, 0.3635, 0.3862], ["Ga", 0.5735, 0.4348, 0.5407], ["O", 0.0565, 0.3115, 0.8653], ["O", 0.2906, 0.1683, 0.8689], ["Ga", 0.0228, 0.3007, 0.237], ["Ga", 0.0583, 0.245, 0.7161], ["O", 0.8456, 0.9861, 0.5902], ["O", 0.1995, 0.2517, 0.4282], ["O", 0.235, 0.7489, 0.3573], ["Ga", 0.6731, 0.4944, 0.1411], ["Ga", 0.3425, 0.5717, 0.9256], ["O", 0.4131, 0.5921, 0.3506], ["Ga", 0.259, 0.09, 0.9995], ["O", 0.8168, 0.4233, 0.4666], ["In", 0.9285, 0.8063, 0.292], ["O", 0.2856, 0.6541, 0.802], ["Ga", 0.075, 0.1681, 0.4692], ["O", 0.5889, 0.8395, 0.0297], ["O", 0.2607, 0.0127, 0.3611], ["O", 0.2049, 0.9337, 0.7639], ["Ga", 0.9144, 0.8124, 0.8267], ["O", 0.8843, 0.3305, 0.1622], ["O", 0.0377, 0.4161, 0.3452], ["Ga", 0.2886, 0.8167, 0.82], ["O", 0.0169, 0.0926, 0.7486], ["N", 0.0728, 0.9013, 0.1989], ["N", 0.5909, 0.7534, 0.3038], ["O", 0.6051, 0.6453, 0.7865], ["Ga", 0.1087, 0.8795, 0.0397], ["Ga", 0.1989, 0.5593, 0.6913], ["O", 0.8136, 0.702, 0.4049], ["O", 0.7699, 0.2028, 0.4605], ["O", 0.8819, 0.0774, 0.0975], ["Ga", 0.9163, 0.7233, 0.5542], ["Ga", 0.8866, 0.5654, 0.7585], ["O", 0.6945, 0.366, 0.0443], ["O", 0.2436, 0.6776, 0.5852], ["Ga", 0.5457, 0.3609, 0.9867], ["O", 0.6503, 0.3261, 0.6166], ["Ga", 0.5806, 0.2251, 0.7136], ["In", 0.5783, 0.1635, 0.3637], ["O", 0.1129, 0.0335, 0.9913], ["O", 0.8745, 0.9789, 0.3307], ["Ga", 0.0623, 0.4184, 0.5029], ["O", 0.4351, 0.6878, 0.9901], ["Ga", 0.7691, 0.2209, 0.1033], ["O", 0.4266, 0.2526, 0.7029], ["Ga", 0.6685, 0.6337, 0.3885], ["O", 0.4733, 0.1091, 0.2344], ["Ga", 0.5142, 0.9299, 0.6911], ["Ga", 0.823, 0.3066, 0.5892], ["O", 0.4194, 0.4464, 0.5686], ["O", 0.4495, 0.8516, 0.815], ["O", 0.801, 0.833, 0.1384], ["N", 0.6175, 0.8379, 0.6026], ["O", 0.86, 0.2403, 0.9521], ["Ga", 0.7642, 0.0332, 0.7244], ["Ga", 0.7969, 0.0439, 0.4542], ["O", 0.3371, 0.3595, 0.2641], ["O", 0.6468, 0.0065, 0.4193], ["O", 0.6526, 0.1108, 0.0463], ["O", 0.1966, 0.4475, 0.5704], ["Ga", 0.5488, 0.742, 0.8942], ["In", 0.9066, 0.5417, 0.3464], ["O", 0.0872, 0.0229, 0.5174], ["N", 0.8214, 0.6486, 0.6436], ["O", 0.0123, 0.8025, 0.4575], ["Ga", 0.4181, 0.7477, 0.3108], ["In", 0.2735, 0.354, 0.0999], ["O", 0.6213, 0.291, 0.8539], ["Ga", 0.108, 0.4673, 0.8865], ["Ga", 0.3939, 0.8452, 0.0507], ["Ga", 0.4976, 0.1172, 0.0823], ["N", 0.5923, 0.5964, 0.5252], ["O", 0.5176, 0.4744, 0.1444], ["O", 0.4202, 0.1577, 0.459], ["O", 0.7017, 0.2302, 0.2487], ["In", 0.3103, 0.1766, 0.299], ["O", 0.382, 0.0045, 0.6342], ["O", 0.7157, 0.627, 0.0808], ["Ga", 0.7392, 0.3414, 0.3571], ["Ga", 0.6668, 0.6881, 0.6501], ["O", 0.9899, 0.8236, 0.6877], ["Ga", 0.9716, 0.0377, 0.2224], ["Ga", 0.3477, 0.3165, 0.8266], ["O", 0.2255, 0.502, 0.0053], ["O", 0.0234, 0.1632, 0.309], ["O", 0.4392, 0.2588, 0.0328], ["In", 0.96, 0.0808, 0.9154], ["O", 0.9542, 0.6428, 0.2096], ["N", 0.8275, 0.9596, 0.8557], ["O", 0.3989, 0.0048, 0.0198], ["O", 0.2505, 0.8302, 0.9795], ["O", 0.026, 0.5875, 0.4944], ["O", 0.4308, 0.8576, 0.4404], ["O", 0.2506, 0.1737, 0.1341], ["O", 0.2405, 0.4288, 0.789], ["Ga", 0.4609, 0.4465, 0.2871], ["Ga", 0.9645, 0.3505, 0.0164], ["Ga", 0.7756, 0.3063, 0.8352], ["O", 0.997, 0.8036, 0.9659], ["Ga", 0.0069, 0.971, 0.6334], ["O", 0.9696, 0.5015, 0.9755], ["O", 0.0538, 0.5603, 0.7657], ["O", 0.0952, 0.3304, 0.1035], ["O", 0.4351, 0.4367, 0.9007], ["N", 0.9922, 0.2878, 0.573], ["O", 0.8396, 0.413, 0.7466], ["O", 0.3518, 0.8342, 0.1995], ["Ga", 0.5931, 0.8621, 0.4475], ["Ga", 0.6604, 0.7636, 0.1572], ["O", 0.7934, 0.1924, 0.7157], ["In", 0.7471, 0.9553, 0.0203], ["Ga", 0.2087, 0.8837, 0.282], ["Ga", 0.363, 0.0048, 0.4781], ["Ga", 0.2653, 0.072, 0.7326], ["Ga", 0.1403, 0.7014, 0.4675], ["In", 0.3156, 0.3004, 0.5611], ["In", 0.8967, 0.6637, 0.0423], ["O", 0.605, 0.0626, 0.7247], ["O", 0.8438, 0.6803, 0.8732]]}, "run_times": ["r²SCAN and HSE06 on the channel's crystal in our DFT code (8 atoms): 8 s on 16 vCPUs (Intel Xeon).", "melt, quench and vibrations of the glass with PET-MAD, 6 runs (124 atoms): 2,770 to 3,298 s each on 4 vCPUs (AMD EPYC).", "r²SCAN relaxation of the glass in our DFT code, 6 runs (124 atoms): 160 to 546 s each on 16 vCPUs (AMD EPYC, Intel Xeon).", "levels of the glass in our DFT code, once with HSE06 and twice with dielectric-dependent PBE0, 6 runs (124 atoms): 528 to 2,396 s each on 16 vCPUs (AMD EPYC, Intel Xeon).", "melt and quench of the insulator on the channel with PET-MAD, 10 runs (301 atoms): 838 to 1,819 s each on 16 vCPUs (AMD EPYC, Intel Xeon).", "r²SCAN relaxation of the stack in our DFT code, 10 runs (397 atoms): 209 to 415 s each on 16 vCPUs (AMD EPYC, Intel Xeon)."]}